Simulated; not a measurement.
{"formula": "Y2OS2", "space_group": "P2_1/c", "property": "point defect", "of": {"defect": "S vacancy", "site": ["S", "4e", 0.4241, 0.2234, 0.4694]}, "method": {"name": "r²SCAN supercell at one k-point, searched from several starting structures in PBEsol, corrected for its size, and set against HSE06's band edges", "program": "VASP 6.6.1, with our DFT code for the band edges and the permittivity, and pydefect 0.10.1 for the correction", "known_error": "Seven anion vacancies' levels were 0.6 eV from measured ones on average; formation energies were 0.5 eV off for Schottky and Frenkel pairs, nearly all in halides, and a like calculation of neutral oxygen vacancies was 0.8 eV off."}, "notes": ["The remaining notes are on the crystal's structure and ground state.", "The gap in r²SCAN is typically 20 to 30% too narrow, by our tests."], "caution": "Some of these results are doubtful; see the notes after them.", "structure": {"cell": {"a": 8.282, "b": 6.89, "c": 6.866, "beta": 99.48}, "sites": [["Y", "4e", 0.0757, 0.1444, 0.3217], ["Y", "4e", 0.3612, 0.5541, 0.2497], ["O", "4e", 0.1166, 0.0872, 0.6494], ["S", "4e", 0.1801, 0.6335, 0.5758], ["S", "4e", 0.4241, 0.2234, 0.4694]], "relaxed_in": "r²SCAN", "starting_structure": "a measured one from the Crystallography Open Database"}, "values": {"host_band_gap_eV": 3.58, "stable_charges": [2, 1, 0], "further_charges_may_be_stable": true, "transition_levels": [{"charges": "+2/+1", "above_valence_band_eV": 2.16, "below_conduction_band_eV": 1.42}, {"charges": "+1/0", "above_valence_band_eV": 2.8, "below_conduction_band_eV": 0.78}], "formation_energy_with_fermi_level_at_valence_band_top_eV": {"+2": -3.05, "+1": -0.89, "0": 1.91}, "formation_energy_with_fermi_level_in_mid_gap_eV": 0.53, "growth_for_these_energies": {"favours_the_defect": "most", "chemical_potentials_from_elements_at_0_K_eV": {"S": -2.69}, "in_equilibrium_with": ["the phases into which the crystal would decompose, in its place", "solid Y₂S₃ (structure by analogy)", "solid Y₃S₄ (structure by analogy)"]}, "opposite_growth": {"chemical_potentials_from_elements_at_0_K_eV": {"S": 0.0}, "in_equilibrium_with": ["the phases into which the crystal would decompose, in its place", "elemental S"], "adds_to_formation_energy_eV": 2.69}, "unpaired_electrons": {"+2": 0, "+1": 1, "0": 0}, "capture_of_a_carrier": {"charge_before": 1, "captures": "hole", "zero_phonon_line_eV": 2.16, "relaxation_energy_eV": 0.62, "mean_phonon_energy_meV": 30, "huang_rhys_factor": 20.4, "classical_barrier_to_nonradiative_capture_eV": 0.95, "emission_peak_if_radiative_eV": 1.54, "emission_width_at_300_K_eV": 0.45}}, "ground_state": {"method": "r²SCAN", "program": "our DFT code", "energy_above_hull_meV_per_atom": 11, "magnetic_order": "none"}, "notes_on_the_results": {"notes": ["Charges from +2 to 0 were calculated, in a supercell of 60 atoms whose images lie 9.7 Å apart. There, at one mean-value k-point, away from Γ, VASP relaxed seven defect structures with PBEsol, and then, with r²SCAN, the best at each charge that the defect held. A relaxation stops, often at its first step in the second functional, once it is predicted to gain under 4 meV more in the first or 8 meV in the second, and that gain is counted. One that runs out of steps may have up to 50 meV left. The size correction (after Kumagai and Oba) uses a static permittivity of 15.8 to 17.3 by axis. Of two sites it is on the one that is lowest at a charge of +2, by 0.04 eV in PBEsol. Its other charges were started only there, and on another site its levels may differ.", "Aligned by the mean electrostatic potential, HSE06's valence-band top lies 0.43 eV below r²SCAN's, and its conduction-band bottom 0.19 eV above r²SCAN's, whose gap is 2.97 eV with the supercell's settings. Unless it is said below, a deep level stays put while those edges move, so its depth changes by that edge's shift.", "At a charge of +2, its 5 nearest Y (at first 2.74 to 2.95 Å away) move about 0.2 Å outwards, its nearest O (at first 3.15 Å away) moves about 0.1 Å inwards, and its nearest S (at first 3.33 Å away) moves about 0.3 Å inwards. At a charge of +1, with one unpaired electron and 60% of the atoms' spin on three Y, its 5 nearest Y (at first 2.74 to 2.95 Å away) move about 0.1 Å outwards, its nearest O (at first 3.15 Å away) moves about 0.1 Å inwards, and its nearest S (at first 3.33 Å away) moves about 0.2 Å inwards. At a charge of 0, its 5 nearest Y (at first 2.74 to 2.95 Å away) move by under 0.05 Å on average, its nearest O (at first 3.15 Å away) moves about 0.05 Å inwards, and its nearest S (at first 3.33 Å away) moves about 0.1 Å inwards.", "These energies put the crystal 11 meV per atom above its competing phases of other formulas, which is within the functional's error, so it is taken as level with them, which narrows the chemical potentials' range or fixes them.", "At a charge of +1 the defect can capture a hole from the valence-band top, which frees 2.16 eV. The atoms then move, by 2.7 amu^½ Å in mass-weighted distance, and give 0.62 eV to phonons, so the emission peaks at 1.54 eV. Of that relaxation, 0.23 eV is the correction for the cell's size, mostly for the ions' polarisation beyond it. The motion and its forces are only those within the cell. By the forces that set off that motion, the phonons' mean energy is 30 meV, and so the Huang–Rhys factor is 20. That makes the band 0.32 eV wide at half its height in the cold, and 0.45 eV at 300 K. The two states' parabolas cross 0.95 eV up, which is the classical barrier to capture without light. Any error in HSE06's gap passes into these energies. Stiff modes rule the phonons' mean energy, so the Huang–Rhys factor is a lower bound. In our tests in GaN, this method's emission peaks were 0.15 to 0.9 eV too low.", "No run was made at a negative charge, since the search stops where PBEsol shows no level of the defect's own for more electrons, so such a state isn't ruled out.", "O₂ is taken as no richer than at 1000 K and 1 bar, and all else is at 0 K. With the Fermi level less than 1.52 eV above the valence-band top its energy is below zero, so it would form until it had pushed the Fermi level back.", "HSE06 often makes so wide a gap too narrow, by a few tenths of an eV or, in the widest, by over 2 eV, so levels may lie further from one edge or both than is given, and one just inside the true gap may be missed. The edges' error also passes into the formation energies of charged states, and of those with a shallow or localised carrier."]}, "run_times": {"this_property": ["Our DFT code, r²SCAN single point (20 atoms, 24 k-points): 11 s on 4 vCPUs (AMD EPYC).", "Our DFT code, HSE06 single point with band energies (20 atoms, 24 k-points, bands at 1 k-point): 1.8 min on 16 vCPUs (AMD EPYC).", "Our DFT code, r²SCAN single point with band energies (20 atoms, 54 k-points, bands at 4 k-points): 18 s on 4 vCPUs (AMD EPYC).", "Our DFT code, r²SCAN DFPT Γ-point phonons, permittivity and Born charges with their ground state (20 atoms, 24 k-points, further k-points of its own for the field's response): 55 s on 16 vCPUs (AMD EPYC).", "pydefect, finite-size charge corrections, 9 runs: 2 to 3 s each on 4 vCPUs (AMD EPYC), summing to 22 s.", "Its runs, timed or not, include those on the perfect crystal, and any on an element, but not those behind its hull of competing phases."]}}